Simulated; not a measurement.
{"formula": "SrBi3O4Cl3", "space_group": "I4mm", "property": "spin–orbit splittings at the band edges", "method": {"name": "r²SCAN with spin–orbit coupling", "program": "dft", "known_error": "In our tests on 11 semiconductors with no atom heavier than tellurium, r²SCAN's split-off energies were typically 5% under the measured ones (in Carrier and Wei, arXiv:cond-mat/0403409), while its gaps are usually too narrow, and its spin splittings have had only one test against measurement (Sakano et al., arXiv:1205.3005)."}, "notes": ["The bands, and so the gap, were made self-consistent with spin–orbit coupling, with no atom moved.", "Coordinates of k are in the reciprocal axes of the conventional cell.", "The remaining notes are on the crystal's structure and ground state.", "With spin–orbit coupling a gap in r²SCAN+rVV10 is usually too narrow, so it needn't be nearer the real one than the gap without."], "caution": "Some of these results are doubtful; see the notes after them.", "values": {"r²SCAN_gap_without_the_coupling_eV": 0.86, "r²SCAN_gap_with_the_coupling_eV": 0.68, "valence_top_at": "near k = (0.5, 0.5, 0.17)", "conduction_bottom_at": "zone-boundary point k = (0, 0, 1)", "valence_spin_splitting_meV": 0, "valence_spin_splitting_coefficient_α_eV_Å": "under 0.05", "conduction_spin_splitting_meV": 0, "conduction_spin_splitting_coefficient_α_eV_Å": 0.06}, "structure": {"cell": {"a": 3.923, "c": 26.856}, "sites": [["Sr", "2a", 0, 0, 0], ["Bi", "2a", 0, 0, 0.2617], ["Bi", "2a", 0, 0, 0.4076], ["Bi", "2a", 0, 0, 0.6693], ["O", "4b", 0, 0.5, 0.2176], ["O", "4b", 0, 0.5, 0.4438], ["Cl", "2a", 0, 0, 0.1251], ["Cl", "2a", 0, 0, 0.5485], ["Cl", "2a", 0, 0, 0.8173]], "relaxed_in": "r²SCAN+rVV10", "starting_structure": "a calculated one from the Materials Project"}, "ground_state": {"method": "r²SCAN+rVV10", "program": "dft", "energy_above_hull_meV_per_atom": 23, "magnetic_order": "none"}, "notes_on_the_results": {"notes": ["r²SCAN's gap with the coupling, 0.68 eV, is well under HSE06's with spin–orbit coupling, 1.55, which can make the spin splittings many times too large.", "Without the coupling, neither edge is a threefold level that lies clear of the other bands, so no split-off energy is given.", "Spins at the valence edge: the band's two branches lie within 1 meV of each other. Near the zone-boundary point k = (0.5, 0.5, 0) they have no splitting that is linear in k, or one with a coefficient under 0.05 eV Å. The fit gives about 0.008, which is too small to be resolved here.", "Spins at the conduction edge: the band's two branches lie within 1 meV of each other. Near the zone-boundary point k = (0, 0, 1) they part by 2αk, with a linear coefficient α of 0.06 eV Å across [0 0 1] and next to nothing along it. The spins circle round the point at right angles to k, in Rashba's pattern. Their component along any one axis makes up at most 50% of their squared length, with each direction of k weighted by its splitting squared. Rashba's pattern makes up 100% of the spins' squared length, with the same weights.", "The remaining notes are on the crystal's structure and ground state.", "At its size, the gap in r²SCAN+rVV10 is typically 20 to 40% too narrow, by our tests, and can be under half the real one."]}, "run_times": {"this_property": ["r²SCAN single point, 2 runs (11 atoms): 10 s (49 k-points) and 19 s (200 k-points) on 4 vCPUs (Intel Xeon).", "r²SCAN single point with band energies (11 atoms, 128 k-points, bands at 91 k-points): 14 s on 16 vCPUs (Intel Xeon).", "r²SCAN single point with band energies, 3 runs (11 atoms, 128 k-points): from 21 s (bands at 21 k-points) to 29 s (bands at 30 k-points) on 4 vCPUs (Intel Xeon), summing to 74 s.", "r²SCAN+SOC single point with band energies (11 atoms, 81 k-points, with a search for the band edges over many further k-points): 19 s on 16 vCPUs (AMD EPYC).", "Together these used 16 vCPU-minutes."]}}